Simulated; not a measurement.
{"formula": "ScAu", "space_group": "Pm-3m", "property": "dilute substitutional solute", "of": {"solute": "Nb"}, "method": {"name": "r²SCAN supercell, relaxed in a fixed cell and corrected for its strain", "program": "dft", "known_error": "In pure non-magnetic metals, plain r²SCAN missed 22 measured heats of solution by 0.13 eV on average and up to 0.5, 32 changes of volume by 0.6 Å³ and up to 3.8, with transition metals' the worst, and 18 bindings with a vacancy by 0.07 eV and up to 0.2, and all three heats at saturation were 0.3 to 0.7 eV too high; no compound was checked."}, "notes": ["One atom of Nb took the place of one of Sc or Au in a supercell of 54 atoms that repeats every 10.2 Å, and the atoms were relaxed in the fixed cell. Each of two unlike sites was calculated.", "The values leave out spin–orbit coupling."], "values": {"replaces": "Sc", "heat_of_solution_from_its_element_eV": 0.91, "chemical_potential_of_the_replaced_atom_for_that_heat_from_its_element_eV": -0.8, "heat_of_solution_at_saturation_eV": 0.91, "change_of_volume_Å3_per_solute_atom": -3.7, "solute_moment_μB": 1.5, "strongest_binding_with_a_neighbouring_vacancy_eV": null}, "structure": {"cell": {"a": 3.384}, "sites": [["Sc", "1a", 0, 0, 0], ["Au", "1b", 0.5, 0.5, 0.5]], "relaxed_in": "r²SCAN", "starting_structure": "a measured one from the Crystallography Open Database"}, "ground_state": {"method": "r²SCAN", "program": "dft", "energy_above_hull_meV_per_atom": 0, "magnetic_order": "none"}, "notes_on_the_results": {"notes": ["With a vacancy of Sc at 3.38 Å, a check fails. One Au lies 7.4 Å away, about as far as the supercell reaches, yet its bond to one Au, which is 7.4 Å from the defect, goes from 3.45 to 3.75 Å. So the distortion may be that of the defect and its copies together, and a lone one's may differ. So any figure below for the binding energy is only as calculated, and doesn't count as a value.", "Its heat of solution on Sc is 0.91 eV, counted from bcc Nb (space group Im-3m). That is for the growth of the host that favours the solute most, with a chemical potential, counted from the element at 0 K, of −0.80 eV for Sc, in equilibrium with solid ScAu₂ from the Materials Project. The heat would be 1.07 eV on Au, in the growth that favours each. So those differences needn't be site preferences. The Nb prefers the site of Sc to that of Au by 0.53 eV where the host is grown poorest in Sc, and the site of Au to that of Sc by 0.21 eV where it is poorest in Au. None of the compounds of Nb that were calculated would form first in that growth, so the heat at saturation is the same. The higher the heat at saturation, the less dissolves.", "With the Nb on Sc, relaxing moves the nearest atoms: 8 Au by 0.17 Å outwards; 6 Sc by 0.18 Å inwards. The Nb stays on the site, and as nearest neighbours has 8 Au at 3.10 Å and 6 Sc at 3.21 Å. By the cell's stress and the host's bulk modulus, each atom of Nb would shrink the crystal by 3.7 Å³, or 19% of a mean atom's volume. The Nb has a moment of 1.54 μB. A real solute's may fluctuate or be screened, which this calculation can't show, and its size and heat depend on it. The cell has a net moment of 2.32 μB, along the solute's.", "On Au the Nb would change the volume by +0.5 Å³, has next to no moment, and has 8 Sc at 2.93 Å and 6 Au at 3.26 Å.", "Its binding energy with a vacancy of Au at 2.93 Å is 0.09 eV, so they attract. There the Nb, which is on Sc, moves 0.02 Å away from the empty site. With other neighbours it is −0.40 eV for Sc at 3.38 Å. Each is counted from the solute and the vacancy in cells of their own, with every cell corrected for its strain. A lone vacancy takes 0.99 eV on Sc and 1.11 eV on Au, in the growth for which the heat of solution is given. The binding of 0.09 eV is counted from cells with net moments of 2.3 μB for the pair, 0.0 for the lone vacancy and 2.3 for the lone Nb, which the real crystal may lack. In the cell that gives the binding of 0.09 eV, one Sc lies 5.9 Å away, about as far as the supercell reaches, yet its bond to one Au, which is 5.6 Å from the defect, goes from 2.93 to 3.17 Å. So the distortion may be that of the defect and its copies together, and a lone one's may differ.", "No site between the atoms was calculated. Each cell was relaxed again after the Nb, or a lone vacancy's neighbour, had been pushed 0.3 Å off its place, so that no symmetry could hold it. That relaxation gained 0.04 eV for the pair with a vacancy of Sc at 3.38 Å, but a later run or check failed there, so the results above leave that out. A lower form may still have been missed. Zero-point motion and the entropy of vibrations are left out."]}, "run_times": {"this_property": ["Choice of a supercell: 4 s on 16 vCPUs (AMD EPYC).", "r²SCAN single point (2 atoms, 3,456 k-points): 4 s on 4 vCPUs (AMD EPYC).", "r²SCAN single point, 2 runs (2 atoms, 3,456 k-points): 5 s each on 4 vCPUs (AMD EPYC).", "r²SCAN single point, 22 runs: from 23 s (54 atoms, 3×3×3 k-mesh, spin-polarised) to 12 min (54 atoms, 128 k-points, spin-polarised) on 16 vCPUs (AMD EPYC), summing to 58 min.", "r²SCAN relaxation in a fixed cell, 23 runs (3×3×3 k-mesh): from 13 s (54 atoms, 4 steps) to 6.1 min (53 atoms, spin-polarised, 6 steps) on 16 vCPUs (AMD EPYC), summing to 37 min.", "Together these used 26 vCPU-hours.", "Its runs, timed or not, include those on the perfect crystal, but not any shared ones behind its elements' energies and its competing phases."]}}